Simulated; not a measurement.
{"formula": "BaBr2", "space_group": "Pnma", "property": "relaxed structure and ground state", "method": {"name": "r²SCAN+rVV10", "program": "dft", "in_general": "The crystal is relaxed with density functional theory in a plane-wave PAW code, using r²SCAN+rVV10, with spin. That is r²SCAN, a meta-GGA functional, with the nonlocal rVV10 term for dispersion forces. DFT starts from a learned potential's guess (PET-MAD or PET-OMat) where that lies near the starting structure, and from the starting structure too where the guess goes far. A few collinear magnetic orders are tried wherever a moment survives, and the relaxation keeps the starting symmetry unless such an order lowers it. All this is at 0 K, for perfectly ordered crystals, without zero-point energy, spin–orbit coupling or a Hubbard U."}, "values": {"volume_Å3_per_atom": 33.57, "density_g_per_cm3": 4.9, "formation_energy_eV_per_atom": -2.557, "cohesive_energy_eV_per_atom": 4.29, "band_gap_eV": 4.66, "least_direct_gap_eV": 4.66, "magnetic_order": "none"}, "structure": {"cell": {"a": 8.232, "b": 4.932, "c": 9.921}, "sites": [["Ba", "4c", 0.2487, 0.25, 0.1199], ["Br", "4c", 0.0292, 0.25, 0.8294], ["Br", "4c", 0.1438, 0.25, 0.4312]], "relaxed_in": "r²SCAN+rVV10", "starting_structure": "a measured one from the Crystallography Open Database", "before_relaxation": {"space_group": "Pnma", "cell": {"a": 8.276, "b": 4.956, "c": 9.919}, "sites": [["Ba", "4c", 0.2447, 0.25, 0.1149], ["Br", "4c", 0.0284, 0.25, 0.8401], ["Br", "4c", 0.1422, 0.25, 0.4272]]}}, "measured": ["Measured at an unlisted temperature: a = 8.276 Å, b = 4.956 Å and c = 9.919 Å (Brackett et al., Journal of Physical Chemistry 67, 2132, 1963; COD 1527183). The relaxed volume is 1.0% smaller. In the measured cell, the relaxed fractional coordinates put every atom within 0.11 Å of its measured place."], "notes_on_the_results": {"notes": ["Relaxed BaBr₂: space group Pnma, 12 atoms in the primitive cell, 33.57 Å³ per atom, 4.90 g/cm³", "Neighbours: Ba has 9 Br at 3.21 to 3.71 Å. Br1 has 5 Ba (3 at 3.40 and 2 at 3.71 Å). Br2 has 4 Ba (1 at 3.21, 2 at 3.22 and 1 at 3.29 Å).", "Formation energy: −2.557 eV per atom, from bcc Ba (space group Im-3m) and solid Br₂ (space group Cmce).", "Magnetism: no moments survive from a start with parallel spins.", "Band gap (r²SCAN+rVV10): 4.66 eV, direct, at Γ."]}, "run_times": {"this_calculation": ["r²SCAN+rVV10 single point, 2 runs (12 atoms): 16 s (108 k-points) and 24 s (24 k-points, spin-polarised) on 4 vCPUs (AMD EPYC).", "r²SCAN+rVV10 relaxation (12 atoms, 24 k-points, 6 steps): 44 s on 4 vCPUs (AMD EPYC).", "r²SCAN+rVV10 single point with band energies (12 atoms, 24 k-points, bands at 54 k-points): 8 s on 16 vCPUs (AMD EPYC).", "r²SCAN+rVV10 single point with band energies (12 atoms, 24 k-points, bands at 14 k-points): 19 s on 4 vCPUs (AMD EPYC).", "Together these used 9.0 vCPU-minutes."]}}